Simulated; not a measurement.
{"formula": "YPtSi", "space_group": "P-6m2", "property": "orbital make-up of the electronic states", "method": {"name": "r²SCAN, with Löwdin's projections of the states", "program": "our DFT code", "known_error": "In our tests on 61 crystals, our DFT code and VASP agreed within 0.05 eV on a centre and 1 point on a share nine times in ten, but another choice of orbitals often changes a share by 10 to 60% of itself, and typically moves a centre by 0.1 eV, or by 0.3 for an early metal's d and 0.7 for a metal's p."}, "notes": ["Our DFT code projects the states on free atoms' orbitals, made orthogonal by Löwdin's method, and our own script averages over energy, so counts and shares are approximate.", "A shell's centre is the mean energy of the middle 80% of its filled states, over all its element's atoms, and its marks are the means around their 10% and 90% points. Its count includes its share of the bonds, so a formally empty shell has one too.", "Energies are from the Fermi level, and states are counted down to −12 eV, or −17 for Y 4d and Si 3p. A shell may have gaps between its marks, so its centre is a mean and needn't be a level. Weight in a distant band can pull a mark far out, and the centre too.", "Densities of states are of both spins, and are converged to about 5%, except beside narrow peaks and in dips. Those at the Fermi level are averaged over about 0.1 eV, so beside a steep edge they take in its tail.", "The rest of the states lies in shells that aren't named, such as most elements' outer s, or in no orbital, as between the atoms. Most metals' empty p shells aren't projected on, so their neighbours' counts and shares take in part of that weight.", "The d shell of Y is wide enough to take in part of the neighbours' states, so its weight in the filled states and at the Fermi level can be too high.", "These states are calculated without spin–orbit coupling, which would split Pt 5d."], "caution": "The crystal's structure or ground state is in some doubt; see the notes after the results.", "structure": {"cell": {"a": 4.147, "c": 4.016}, "sites": [["Y", "1a", 0, 0, 0], ["Pt", "1d", "1/3", "2/3", 0.5], ["Si", "1f", "2/3", "1/3", 0.5]], "relaxed_in": "r²SCAN", "starting_structure": "a calculated one from the Alexandria database"}, "values": {"filled_shells": {"Y 4d": {"electrons_per_atom": 1.9, "centre_eV": -2.77, "lower_mark_eV": -7.3, "upper_mark_eV": -0.3}, "Pt 5d": {"electrons_per_atom": 9.0, "centre_eV": -3.93, "lower_mark_eV": -5.5, "upper_mark_eV": -2.1}, "Si 3p": {"electrons_per_atom": 3.1, "centre_eV": -3.1, "lower_mark_eV": -5.7, "upper_mark_eV": -0.4}}, "states_at_the_fermi_level_per_eV_per_atom": 0.68, "mean_states_per_eV_per_atom_in_ranges_from_the_fermi_level": {"−1.5 to 0 eV": 0.6, "−0.3 to 0 eV": 0.7, "0 to 0.3 eV": 0.65, "0 to 1.5 eV": 0.49}, "shares_at_the_fermi_level_percent": {"Y 4d": 42, "Si 3p": 30, "Pt 5d": 15, "the rest": 12}, "states_at_the_fermi_level_per_eV_per_atom_of_its_element": {"Y 4d": 0.87, "Pt 5d": 0.31, "Si 3p": 0.62}}, "ground_state": {"method": "r²SCAN", "program": "our DFT code", "energy_above_hull_meV_per_atom": 44, "magnetic_order": "none"}, "notes_on_the_results": {"notes": ["Within 1.5 eV of the Fermi level the density of states, per eV and atom and averaged over about 0.1 eV, is highest (0.70) at −0.15 eV. It stays above half of that from −2.08 to +0.83 eV, which reaches beyond those 1.5 eV. Within 1.5 eV of the Fermi level it is lowest (0.33) at +1.00 eV.", "The remaining notes are on the crystal's structure and ground state.", "The crystal lies 44 meV per atom above another structure of this formula, one built by analogy with a form of YPdSi, in space group Pmmn.", "Another structure of this formula, one from the Materials Project in space group Pnma, lies 36 meV per atom below the crystal."]}, "run_times": {"this_property": ["Our DFT code, r²SCAN single point with density of states (3 atoms, 900 k-points, 5,184-point k-mesh for the density of states): 36 s on 4 vCPUs (Intel Xeon)."]}}